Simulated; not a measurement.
{"formula": "La6P2NS3", "space_group": "C2/m", "property": "Bader charges", "method": {"name": "r²SCAN+rVV10, with Bader's analysis of the density", "program": "our DFT code", "known_error": "In our tests on over 100 crystals, our DFT code's and VASP's mean charges of an element differed by 0.01 e in the median, and by about 0.3 e at most, in perchlorates, where our DFT code's match a calculation with all the electrons."}, "notes": ["A Bader charge is not an oxidation state: in a salt it's usually smaller, and in an alloy it also counts how the atoms share the space.", "Our own script averages the atoms' charges, and gives any maximum of the density on a bond between two like atoms of a non-metal or metalloid to those atoms.", "Electrons between the atoms, as in an electride, count as an atom's unless the density has a maximum there."], "values": {"mean_charges_e": {"La": 1.65, "P": -1.81, "N": -1.88, "S": -1.46}, "mean_basin_volumes_Å3": {"La": 22.2, "P": 30.1, "N": 19.2, "S": 28.9}}, "structure": {"cell": {"a": 18.045, "b": 4.104, "c": 8.327, "beta": 103.96}, "sites": [["La", "4i", 0.1531, 0, 0.0779], ["La", "4i", 0.1668, 0, 0.5818], ["La", "4i", 0.4995, 0, 0.2196], ["P", "4i", 0.3354, 0, 0.669], ["N", "2a", 0, 0, 0], ["S", "2c", 0, 0, 0.5], ["S", "4i", 0.3305, 0, 0.1643]], "relaxed_in": "r²SCAN+rVV10", "starting_structure": "a calculated one from the Alexandria database"}, "ground_state": {"method": "r²SCAN+rVV10", "program": "our DFT code", "energy_above_hull_meV_per_atom": 48, "magnetic_order": "none"}, "run_times": {"this_property": ["Our DFT code, r²SCAN+rVV10 single point with Bader charges (12 atoms, 288 k-points): 23 s on 16 vCPUs (AMD EPYC)."]}}